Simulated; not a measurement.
{"formula": "KCuAu2S2", "space_group": "C2/m", "property": "electric field gradients and quadrupole couplings", "method": {"name": "r²SCAN+rVV10", "program": "dft", "known_error": "These runs use's own PAW data, which differ from the ground state's."}, "notes": ["The gradients are for atoms at rest. Vzz is the tensor's principal value of largest size. A coupling is the size of eQVzz/h, for the isotope's tabulated quadrupole moment Q (Stone, IAEA, INDC(NDS)-0833, 2021).", "Spin–orbit coupling is left out, which can move the gradients at and beside Au. In our tests it moved some heavy elements' by next to nothing, and Bi's in Bi₂Se₃ by over half.", "The remaining notes are on the crystal's structure and ground state.", "r²SCAN+rVV10 puts Cu's and Ag's filled d levels too high, so such a compound's gap is typically 0.6 to 1.1 eV too narrow, and can close.", "With spin–orbit coupling a gap in r²SCAN+rVV10 is usually too narrow, so it needn't be nearer the real one than the gap without."], "structure": {"cell": {"a": 9.182, "b": 6.039, "c": 5.219, "beta": 90.76}, "sites": [["K", "2a", 0, 0, 0], ["Cu", "2d", 0, 0.5, 0.5], ["Au", "4f", 0.25, 0.25, 0.5], ["S", "4i", 0.3377, 0, 0.1942]], "relaxed_in": "r²SCAN+rVV10", "starting_structure": "a guess, made by putting other elements into another crystal's structure, and relaxing or resizing it with learned potentials"}, "values": {"sites": {"K": {"Vzz_1e21_V_per_m2": -1.35, "asymmetry": 0.59, "isotope": "39K", "quadrupole_coupling_size_MHz": 1.96, "highest_NQR_line_MHz": 1.04}, "Cu": {"Vzz_1e21_V_per_m2": -6.9, "asymmetry": 0.19, "isotope": "63Cu", "quadrupole_coupling_size_MHz": 36.7, "highest_NQR_line_MHz": 18.5}, "Au": {"Vzz_1e21_V_per_m2": -44.0, "asymmetry": 0.1, "Vzz_axis": "towards a neighbouring S", "isotope": "197Au", "quadrupole_coupling_size_MHz": 582, "highest_NQR_line_MHz": 291}, "S": {"Vzz_1e21_V_per_m2": -6.51, "asymmetry": 0.24, "isotope": "33S", "quadrupole_coupling_size_MHz": 10.9, "highest_NQR_line_MHz": 5.52}}}, "ground_state": {"method": "r²SCAN+rVV10", "program": "dft", "energy_above_hull_meV_per_atom": 34, "magnetic_order": "none"}, "notes_on_the_results": {"notes": ["Among the atoms of Au, Vzz lies along 2 different directions.", "By Löwdin's projections in the DFT code, Au's d orbitals hold 9.71 electrons, and dxy + dx²−y² − (dxz + dyz)/2 − dz² is +0.22, with z along the axis of Vzz. These counts move charge from anions to cations, so they compare only between sites with like neighbours, and to about 0.03 electron. A positive imbalance makes Vzz more positive, but uneven p orbitals, which aren't counted, often outweigh it.", "The gradient at Au is less sure than the known error says. Those of linear gold(I) were 11 to 38% too small, and those of square-planar gold(III) up to 1.9 mm/s off, most of all where the measured one is near zero."]}, "run_times": {"this_property": ["r²SCAN+rVV10 single point with electric field gradients (6 atoms, 240 k-points): 13 s on 4 vCPUs (Intel Xeon).", "r²SCAN+rVV10 single point (6 atoms, 240 k-points): 25 s on 4 vCPUs (Intel Xeon).", "Together these used 2.5 vCPU-minutes."]}}